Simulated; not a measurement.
{"formula": "Ag6BiBr12", "space_group": "R-3", "property": "Bader charges", "method": {"name": "r²SCAN+rVV10, with Bader's analysis of the density", "program": "our DFT code", "known_error": "In our tests on over 100 crystals, our DFT code's and VASP's mean charges of an element differed by 0.01 e in the median, and by about 0.3 e at most, in perchlorates, where our DFT code's match a calculation with all the electrons."}, "notes": ["Sites are numbered by element in the order of the structure's list, and are given only where an element's atoms differ by 0.05 e or more.", "A Bader charge is not an oxidation state: in a salt it's usually smaller, and in an alloy it also counts how the atoms share the space.", "Our own script averages the atoms' charges, and gives any maximum of the density on a bond between two like atoms of a non-metal or metalloid to those atoms.", "Electrons between the atoms, as in an electride, count as an atom's unless the density has a maximum there.", "The values leave out spin–orbit coupling."], "caution": "The crystal's structure or ground state is in some doubt; see the notes after the results.", "values": {"mean_charges_e": {"Ag": 0.59, "Bi": 1.51, "Br": -0.42}, "charges_of_unlike_sites_e": {"Br1": -0.36, "Br2": -0.48}, "mean_basin_volumes_Å3": {"Ag": 21.3, "Bi": 21.1, "Br": 35.7}}, "structure": {"cell": {"a": 10.867, "c": 18.186}, "sites": [["Ag", "18f", 0.0433, 0.2599, 0.6631], ["Bi", "3a", 0, 0, 0], ["Br", "18f", 0.0335, 0.2127, 0.3981], ["Br", "18f", 0.0742, 0.2401, 0.9085]], "relaxed_in": "r²SCAN+rVV10", "starting_structure": "a calculated one from the Alexandria database"}, "ground_state": {"method": "r²SCAN+rVV10", "program": "our DFT code", "energy_above_hull_meV_per_atom": 83, "magnetic_order": "none"}, "notes_on_the_results": {"notes": ["The basins leave out 7% of the cell, where the density is under 0.001 electrons per bohr³.", "The remaining notes are on the crystal's structure and ground state.", "By the formula's charges, there are holes on its Ag or its anions, which r²SCAN+rVV10 may spread too far. So the real crystal may have moments or a gap, as most other salts with such holes do in our calculations."]}, "run_times": {"this_property": ["Our DFT code, r²SCAN+rVV10 single point with Bader charges (19 atoms, 162 k-points): 37 s on 16 vCPUs (Intel Xeon)."]}}